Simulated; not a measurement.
{"formula": "SrNbO2N", "space_group": "Ima2", "property": "band gap", "method": {"name": "HSE06, without phonons or spin–orbit coupling, but for the values that name the coupling", "program": "dft", "known_error": "In our tests on 150 semiconductors to which it gave 1 to 4 eV, HSE06 missed the measured gap by 0.3 eV on average, and was up to about 1 eV too narrow in ionic ones."}, "notes": ["Coordinates of k are in the reciprocal axes of the conventional cell."], "values": {"band_gap_eV": 1.37, "gap_type": "direct", "valence_top_at": "Γ", "conduction_bottom_at": "Γ", "least_direct_gap_eV": 1.37, "band_gap_with_spin_orbit_eV": 1.37}, "measured": ["Measured on SrNbO2N (perovskite, I4/mcm): band gap 1.8 eV (powder, UV-vis diffuse reflectance spectroscopy).", "Measured on SrNbO2N (alloy, I4/mcm): band gap 1.9 eV (optical absorption edge).", "Measured on SrNbO2N (phase not stated): band gap 1.8 eV."], "structure": {"cell": {"a": 5.705, "b": 5.731, "c": 8.059}, "sites": [["Sr", "4b", 0.25, 0.2464, 0], ["Nb", "4b", 0.25, 0.7353, 0.2469], ["O", "4a", 0, 0, 0.1993], ["O", "4b", 0.25, 0.6947, 0.9823], ["N", "4a", 0, 0, 0.7576]], "relaxed_in": "r²SCAN", "starting_structure": "a calculated one from the Open Quantum Materials Database"}, "ground_state": {"method": "r²SCAN", "program": "dft", "energy_above_hull_meV_per_atom": 10, "band_gap_eV": 0.86, "magnetic_order": "none"}, "notes_on_the_results": {"notes": ["The valence bands are as high at a point near k = (0, 0, 0.2), to within 0.01 eV.", "Spin–orbit coupling doesn't change the gap in r²SCAN on this structure, and so is taken not to change HSE06's.", "The remaining notes are on the crystal's structure and ground state.", "The crystal's relaxation began in space group C2 with 10 atoms in the primitive cell, and ended within 0.03 Å of the higher symmetry of space group Ima2.", "The crystal lies 10 meV per atom above another structure of this formula, one from OQMD in space group Ima2 too but with its atoms arranged differently."]}, "run_times": {"this_property": ["HSE06 single point with band energies (10 atoms, 5×5×5 k-mesh, bands at 6 k-points): 37 s on 16 vCPUs (AMD EPYC).", "r²SCAN+SOC single point with band energies (10 atoms, 5×5×5 k-mesh, with a search for the band edges over many further k-points): 25 s on 16 vCPUs (AMD EPYC).", "Together these used 17 vCPU-minutes.", "Of these, the runs added for a study of the band edges with spin–orbit coupling (methods run: r²SCAN+SOC) used 6.7 vCPU-minutes.", "A calculation may also rest on runs that weren't added for it."]}}